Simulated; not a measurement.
{"formula": "Tl2TcBr6", "space_group": "Fm-3m", "property": "magnetic ground state among collinear orders", "method": {"name": "r²SCAN+rVV10", "program": "dft", "known_error": "On insulators without a U in our tests, it told rightly whether a magnet has a net moment or is an antiferromagnet in 124 of 135, missed measured ordered moments by 0.4 μB on average, and gave an order to 9 of 22 that really have none. Its competing phases and elements may have used any of our builds. Put on one zero, their energies agreed within 0.13 meV per atom in nine of ten, but about one magnetic run in fifty ended in another state."}, "notes": ["The moments are spins alone, and a site's is that within a sphere whose radius is about 0.4 of its atom's shortest bond. That holds only a third to three quarters of a 4d or 5d ion's spin.", "The values with spin–orbit coupling rest on a further run, with no atom moved and the spins started along c. All the others leave it out.", "Without a U, the gap in r²SCAN+rVV10 of a compound with moments on an open d shell can be several times too narrow."], "caution": "Some of these results are doubtful; see the notes after them.", "structure": {"cell": {"a": 10.226}, "sites": [["Tl", "8c", 0.25, 0.25, 0.25], ["Tc", "4a", 0, 0, 0], ["Br", "24e", 0.2451, 0, 0]], "relaxed_in": "r²SCAN+rVV10", "starting_structure": "a calculated one, made by putting other elements into a structure from the Materials Project or the Crystallography Open Database and relaxing it with the learned potential PET-OMat"}, "values": {"magnetic_order": "antiferromagnetic", "kind_of_order_is_decided_in_this_method": true, "net_moment_μB_per_formula_unit": 0.0, "site_moments_μB": {"Tc": [2.16, -2.16], "Br": [0.03, -0.03]}, "with_spin_orbit": {"sizes_of_spin_moments_μB": {"Tc": 2.15}}, "without_it_on_the_same_k_points": {"sizes_of_spin_moments_μB": {"Tc": 2.16}}, "list_of_orders": [{"order": "the ground state's order (spins opposed in 2/3 of the Tc–Tc pairs at 7.24 Å)", "energy_meV_per_magnetic_atom": -17.8}, {"order": "spins opposed in half of the Tc–Tc pairs at 7.24 Å", "energy_meV_per_magnetic_atom": -13.5}, {"order": "parallel spins", "energy_meV_per_magnetic_atom": 0}, {"order": "no moments", "energy_meV_per_magnetic_atom": 1371}]}, "ground_state": {"method": "r²SCAN+rVV10", "program": "dft", "energy_above_hull_meV_per_atom": 0}, "notes_on_the_results": {"notes": ["By their coarse meshes of k-points, the list's energies can be several meV off.", "Spins are opposed in 2/3 of the Tc–Tc pairs at 7.23 Å and in none at 10.23 Å. The spins form alternating (100) layers, 5.1 Å apart. With its spins parallel, the net moment is 3.00 μB per formula unit, which counts the spin outside the spheres too.", "This is the lowest state found from four collinear starts. The list's distances and energies, per Tc, are from rougher runs with fewer k-points, on the structure relaxed from parallel spins. With the two compared states relaxed and with the full k-points, this state lies 17.7 meV per Tc below parallel spins. In the list, the state at +1371 is a metal.", "In its magnetic order, a distortion strains the crystal by up to 0.2%, which is averaged out in the structure that is given."]}}